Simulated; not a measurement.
{"formula": "AgCu3S3", "space_group": "R-3", "property": "optical response and colour of a metal", "method": {"name": "r²SCAN", "program": "dft", "known_error": "In our tests on 21 metals, its reflectance near 633 nm missed the measured one by 4 percentage points in the median, but by 19 to 28 in copper, TiN and AuAl₂, and in an earlier test by 38 in VN."}, "notes": ["The spectrum is that of independent particles, without local fields or spin–orbit coupling. The free electrons' damping isn't calculated, but taken as 0.1 eV. The transitions between bands are smeared by 0.1 eV, and their lifetimes, which would smooth peaks and dips, are left out.", "A reflectance is a flat surface's at normal incidence, and the colour is that of its mirror reflection in daylight. They and ε are means over polarisations. The film is free-standing and has that mean ε, and the sunlight is AM1.5G. The sphere is far smaller than the wavelength, and a value for a range is a mean over photon energy. The dip is the lowest clear local minimum from 390 to 750 nm, and its place is only rough.", "r²SCAN puts the filled d bands of Cu too high, so any transitions from them begin too low, in a true metal by some tenths of an eV.", "The lowest plasmon is taken as the first energy at which ε₁ rises through zero with an ε₂ under 2, or under 5 if that zero is sharp. The strongest peak of energy loss can lie far higher."], "values": {"unscreened_plasma_energy_of_free_electrons_eV": 2.76, "least_unscreened_plasma_energy_over_polarisations_eV": 2.15, "polarisation_of_plasmon_and_onset": "across c", "lowest_plasmon_eV": 1.98, "interband_onset_eV": null, "width_of_clear_window_above_plasmon_eV": 0.14, "reflectance_percent": {"450 nm": 15, "550 nm": 14, "633 nm": 22, "650 nm": 37}, "permittivity_at_633_nm": {"ε1": 0.94, "ε2": 0.63}, "dip_in_reflectance": {"wavelength_nm": 610, "reflectance_percent": 6}, "interband_ε2": {"0.5 eV": 41, "0.75 eV": 16, "1 eV": 10, "1.25 eV": 4.4, "1.5 eV": 2.2, "2 eV": 0.54, "3 eV": 2.7, "5 eV": 4.9}, "colour_CIELAB": {"L*": 43, "a*": 2, "b*": -6, "C*": 6}, "sunlight_absorbed_by_an_opaque_piece_percent": 53, "daylight_through_a_10_nm_film_percent": 82, "width_of_hyperbolic_range_eV": 0.23, "absorption_of_a_small_sphere_in_water_um2_per_um3": {"400 to 700 nm": 13, "700 to 1350 nm": 26}, "mean_interband_ε2_from_800_to_2500_nm": 12}, "structure": {"cell": {"a": 6.521, "c": 19.463}, "sites": [["Ag", "6c", 0, 0, 0.1656], ["Cu", "18f", 0.0011, 0.3351, 0.7084], ["S", "18f", 0.0015, 0.3324, 0.2536]], "relaxed_in": "r²SCAN", "starting_structure": "a calculated one from the Alexandria database"}, "ground_state": {"method": "r²SCAN", "program": "dft", "energy_above_hull_meV_per_atom": 66, "magnetic_order": "none"}, "notes_on_the_results": {"notes": ["The free electrons' plasma energy is 2.76 eV (3.0 across c and 2.1 along c). The plasmon is given for light polarised across c, where the crystal conducts best. With the transitions between bands, the lowest plasmon lies at 1.98 eV, where that polarisation's ε₁ rises through zero and ε₂, with the free electrons' part, is 0.66. By axis, the lowest plasmons are: 1.98 eV across c and 1.63 eV along c.", "Up to 8 eV, the mean ε₂ of the transitions between bands has local peaks of 2.4 at 2.4 eV and 6.4 at 5.5 eV. For light polarised across c, the ε₂ of the transitions between bands is already over 1 at 0.3 eV, the lowest energy that is looked at, so no onset is given. But it falls under 1 higher up. Counting only energies below 5 eV, it stays there longest from 1.86 eV, and that stretch ends at 2.12 eV. It stays under 1 from the plasmon up to 2.12 eV, which is a clear window of 0.14 eV.", "At 633 nm, by axis, ε is −0.28 + 0.67i across c and 3.4 + 0.55i along c. Depending on the polarisation, it reflects 29% across c and 9% along c, a contrast of 20 points.", "Between 0.5 and 5 eV, a small sphere of it in water absorbs with its most prominent peak at 1.78 eV, where its cross-section for each volume is 61 μm² per μm³ and ε is −2.8 + 1.8i for the polarisation that absorbs most. The sphere's plasmon needs ε₁ near −3.5 and a small ε₂.", "From 1.69 eV to 1.92 eV the crystal is hyperbolic: ε₁ is negative for one polarisation and positive for another, and in both larger in size than ε₂. The loss matters least at 1.84 eV, where ε is −2.1 + 1.3i across c and 2.3 + 0.49i along c. Its lower end is set by the positive ε₁, and just beyond it ε is 0.62 + 0.65i along c. Its upper end is set by the negative ε₁, and just beyond it ε is −0.73 + 0.74i across c."]}, "run_times": {"this_property": ["r²SCAN single point with independent-particle optics (14 atoms, 320 k-points, 166 bands, k·p interpolation between the k-points): 61 s on 16 vCPUs (Intel Xeon)."]}}